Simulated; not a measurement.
{"formula": "TiTa14W", "space_group": "Cmmm", "property": "magnetic ground state among collinear orders", "method": {"name": "r²SCAN", "program": "dft", "known_error": "On metals with no moment on V to Ni or in an f shell in our tests, it told rightly whether a magnet has a net moment or is an antiferromagnet in 4 of 7, gave moments to 7 of 18 that have no magnetic order, and made weak magnets' moments several times too large. Its competing phases and elements may have used any of our builds. Put on one zero, their energies agreed within 0.13 meV per atom in nine of ten, but about one magnetic run in fifty ended in another state."}, "notes": ["The moments are spins alone, and a site's is that within a sphere whose radius is about 0.4 of its atom's shortest bond.", "The values with spin–orbit coupling rest on a further run, with no atom moved and the spins started along c. All the others leave it out.", "The polarisation is averaged over about 0.1 eV."], "caution": "Some of these results are doubtful; see the notes after them.", "structure": {"cell": {"a": 6.597, "b": 9.304, "c": 9.292}, "sites": [["Ti", "2a", 0, 0, 0], ["Ta", "2c", 0.5, 0, 0.5], ["Ta", "2d", 0, 0, 0.5], ["Ta", "4e", 0.25, 0.25, 0], ["Ta", "4f", 0.25, 0.25, 0.5], ["Ta", "8n", 0, 0.2456, 0.2494], ["Ta", "8o", 0.2559, 0, 0.2445], ["W", "2b", 0.5, 0, 0]], "relaxed_in": "r²SCAN", "starting_structure": "a calculated one from the Alexandria database"}, "values": {"magnetic_order": "ferromagnetic", "kind_of_order_is_decided_in_this_method": false, "net_moment_μB_per_formula_unit": 0.33, "magnetisation_T": 0.014, "site_moments_μB": {"Ti": 0.2}, "spin_polarisation_at_fermi_level_percent": 3, "with_spin_orbit": {"sizes_of_spin_moments_μB": {"Ti": 0.45}, "net_spin_moment_μB_per_formula_unit": 1.23}, "without_it_on_the_same_k_points": {"sizes_of_spin_moments_μB": {"Ti": 0.49}, "net_spin_moment_μB_per_formula_unit": 1.4}, "list_of_orders": [{"order": "spins opposed in none of the Ti–Ti pairs at 5.70 Å and all at 9.30 Å (0.4 μB on Ti)", "energy_meV_per_magnetic_atom": -1.2}, {"order": "parallel spins", "energy_meV_per_magnetic_atom": 0}, {"order": "spins opposed in all of the Ti–Ti pairs at 5.70 Å and all at 9.30 Å", "energy_meV_per_magnetic_atom": 3.6}, {"order": "spins opposed in half of the Ti–Ti pairs at 5.70 Å and all at 9.30 Å (0.4 μB on Ti)", "energy_meV_per_magnetic_atom": 4.0}]}, "ground_state": {"method": "r²SCAN", "program": "dft", "energy_above_hull_meV_per_atom": 21}, "notes_on_the_results": {"notes": ["By their coarse meshes of k-points, the list's energies can be several meV off.", "The magnetic order is undecided, since the lowest states are too close to rank with confidence. One of them has opposed spins and no net moment, and the values are for another. DFT often gives a metal weak moments that the real one lacks, so this one's may not be real.", "No state is clearly lower than this one, of those found from seven collinear starts. The list's distances and energies, per Ti, are from rougher runs with fewer k-points, on the structure relaxed from parallel spins. With the two compared states relaxed and with the full k-points, the best other state lies 0.1 meV per Ti lower. That is so slight that parallel spins are shown by convention. The list leaves out further states, from +9.3 up.", "Its states at the Fermi level have no value with spin–orbit coupling, since the ground state and the further runs with it and without it don't all have the same net moment, which may or may not be the coupling's doing."]}}